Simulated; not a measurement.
{"formula": "Fe3Si", "space_group": "Fm-3m", "property": "thermal expansion", "method": {"name": "the quasi-harmonic approximation to first order (Grüneisen's relation), by finite displacements in r²SCAN", "program": "The DFT code for the forces and stresses, with our own scripts for the phonons and their sums", "known_error": "In our test of r²SCAN on 24 metals, mostly elements, the mean coefficient near 300 K was typically 10% from the measured one, and nine in ten were within 27%."}, "notes": ["The phonons are frozen waves at 5 special wavevectors, in supercells of up to 16 atoms, with the crystal pulled and pushed by up to 0.8%.", "The modes and the stiffness are kept as at 0 K, so above 300 K a real crystal's coefficient usually rises further than these do.", "The full quasi-harmonic approximation, which lets the crystal soften as it swells, is no surer than the first order. Here the full approximation takes each frequency as a straight line in the strain. In our test on seven cubic crystals, a fifth to a third of its rise over the first-order value came from that simplification.", "The listed modes are at the volume of 0 K, and their Grüneisen parameters are for pressure from all sides. A single mode's is less sure than a group's, above all at a low frequency.", "Left out are defects, melting and other changes of phase, and any anharmonicity beyond the modes' shift with strain.", "The spins are held in their order of 0 K at every temperature, so the change of volume as that order is lost, as in Invar, is left out too, as is their heat capacity.", "In our test the first-order coefficient in plain r²SCAN was 15% too low for Ti, and 11% for Cu.", "In our test of r²SCAN on magnetic metals, the mean coefficient was 1% too high for Fe, 18% too high for Co, 19% too low for Ni (against values from memory), and 2.4 times the measured one for Cr, which is near its Néel point.", "A mean coefficient is over the directions, and at one temperature unless a range is named. The bulk moduli are Reuss's bound. Those at 0 and 300 K are the static lattice's at those temperatures' volumes, so they have only the softening that comes from swelling. The modes are grouped by frequency, and their Grüneisen parameters are weighted by heat capacity. Those, the thermal pressures and any compliances are at the volume of 0 K with zero-point motion, and the mean coefficient is the thermal pressure over three times the modulus there.", "Wavevectors q are in the reciprocal axes of the conventional cell.", "The remaining notes are on the crystal's structure and ground state.", "A real form can lie above another if it is made at high pressure or temperature. DFT can also misrank two forms, as r²SCAN puts rutile above anatase, and hcp Co above bcc.", "r²SCAN puts the magnetic metals Cr, Fe and Co too low in energy beside many of their compounds, so one that has been made can seem unstable, most of all where that element is among its competing phases.", "r²SCAN can give a metal moments that are too large, or that the real one lacks, and can choose the wrong order."], "caution": "Some of these results are doubtful; see the notes after them.", "structure": {"cell": {"a": 5.621}, "sites": [["Fe", "4a", 0, 0, 0], ["Fe", "8c", 0.25, 0.25, 0.25], ["Si", "4b", 0.5, 0.5, 0.5]], "relaxed_in": "r²SCAN", "starting_structure": "a measured one from the Crystallography Open Database"}, "values": {"mean_linear_expansion_at_300_K_1e-6_per_K": 16.8, "mean_linear_expansion_by_temperature_1e-6_per_K": {"100 K": 9.7, "200 K": 15.0, "300 K": 16.8, "400 K": 17.5, "500 K": 17.9, "700 K": 18.4, "1000 K": 18.8, "1300 K": null}, "mean_linear_expansion_from_300_to_1000_K_1e-6_per_K": 18.1, "fully_quasi_harmonic_expansion_at_300_K_1e-6_per_K": 19.1, "electrons_part_of_expansion_1e-6_per_K": 0.2, "mean_gruneisen_parameter_at_300_K": 2.53, "mean_frequency_by_third_of_the_modes_cm-1": {"lowest": 138, "middle": 238, "highest": 320}, "gruneisen_parameter_by_third_of_the_modes": {"lowest": 3.6, "middle": 2.0, "highest": 1.9}, "part_of_mean_expansion_by_third_of_the_modes_1e-6_per_K": {"lowest": 8.3, "middle": 4.4, "highest": 3.9}, "thermal_pressure_at_300_K_MPa_per_K": 8.6, "zero_point_swelling_percent_of_volume": 0.8, "volume_at_300_K_Å3_per_atom": 11.3, "density_at_300_K_g_per_cm3": 7.18, "static_bulk_modulus_GPa": 175, "bulk_modulus_at_0_K_GPa": 170, "bulk_modulus_at_300_K_GPa": 164, "heat_capacity_at_constant_pressure_at_300_K_J_per_K_mol_atoms": 23.7, "specific_heat_at_300_K_J_per_g_K": 0.485, "electrons_part_of_heat_capacity_J_per_K_mol_atoms": 0.5, "calculated_wavevectors": [{"at": "q = (1/4, 1/4, 1/4)", "percent_of_zone": 12.5, "modes_as_cm-1_and_gruneisen_parameter": [[63, 4.6], [63, 4.6], [158, 2.5], [182, 2.58], [205, 2.51], [205, 2.51], [278, 2.04], [278, 2.04], [282, 1.7], [320, 1.97], [336, 1.76], [336, 1.76]]}, {"at": "q = (1/2, 0, 0)", "percent_of_zone": 12.5, "modes_as_cm-1_and_gruneisen_parameter": [[118, 2.5], [118, 2.5], [144, 3.2], [182, 2.5], [182, 2.5], [222, 2.04], [256, 1.62], [293, 1.67], [293, 1.67], [316, 1.82], [329, 2.2], [329, 2.2]]}, {"at": "q = (3/4, 1/4, 1/4)", "percent_of_zone": 37.5, "modes_as_cm-1_and_gruneisen_parameter": [[125, 3.1], [129, 3.6], [154, 3.3], [184, 2.21], [214, 1.88], [224, 2.01], [258, 1.82], [266, 1.82], [267, 2.19], [320, 1.98], [332, 2.04], [344, 2.0]]}, {"at": "q = (1/2, 1/2, 0)", "percent_of_zone": 25.0, "modes_as_cm-1_and_gruneisen_parameter": [[60, 9.4], [117, 4.7], [165, 1.9], [176, 1.89], [223, 2.21], [230, 1.9], [245, 2.31], [252, 2.78], [282, 1.48], [320, 2.04], [338, 1.91], [350, 1.78]]}, {"at": "W", "percent_of_zone": 12.5, "modes_as_cm-1_and_gruneisen_parameter": [[119, 5.7], [119, 5.7], [168, 2.1], [188, 2.01], [223, 1.31], [235, 1.96], [235, 1.96], [252, 1.47], [303, 2.1], [320, 2.3], [320, 2.3], [333, 2.24]]}]}, "measured": ["The measured linear thermal expansion is 12 × 10⁻⁶/K, extrapolated from a linear fit above 293 K, at 273 K, by dilatometry, on a polycrystal (Andreyeva and Gel'd, Izvestiya Vysshikh Uchebnykh Zavedeniy. Chernaya Metallurgiya, 1965).", "Measured: density 7.25 g/cm³ (D0_3, from lattice parameters).", "Measured: heat capacity 23.5 cal/(mol K) (298 K).", "Measured: heat capacity 98.3 J/(mol K), or 24.57 J/(K·mol of atoms) (293 K).", "Measured: heat capacity 98.4 J/(mol K) (298 K).", "Measured: linear thermal expansion coefficient 11 10⁻⁶/K (BiF3 type (D03)).", "Measured: linear thermal expansion coefficient 14.4 10⁻⁶/K (298 K).", "Measured: volume 11.34 Å³/atom (diffraction).", "Measured: volume 11.24 Å³/atom (diffraction)."], "ground_state": {"method": "r²SCAN", "program": "dft", "energy_above_hull_meV_per_atom": 15, "magnetic_order": "ferromagnetic"}, "notes_on_the_results": {"notes": ["As a check, a set that samples the zone more coarsely (3 special wavevectors, in supercells of up to 16 atoms) gives a mean coefficient of 17.7 × 10⁻⁶/K and a mean Grüneisen parameter of 2.67, both at 300 K. Both sets were chosen by the learned potential PET-OMat, which gives 12.4 × 10⁻⁶/K for the mean coefficient at 300 K, on a structure that the potential relaxed and DFT didn't.", "By 1300 K its mean length has changed by over 1.7%, beyond which this first-order theory isn't trusted. At face value, and if the crystal stays solid, its mean coefficient is 19.0 × 10⁻⁶/K at 1300 K, which isn't counted as a result.", "In the coarser set of wavevectors, the Grüneisen parameters of the groups of modes differ by up to 0.38, and their mean frequencies by up to 1%.", "No mode at these wavevectors has a negative Grüneisen parameter.", "In DFT the crystal has no imaginary mode at the wavevectors that were calculated for these numbers, near the volume that zero-point motion gives it. The electrons are smeared by 0.25 eV, which can hide an instability that comes from states near the Fermi level. The crystal is stable throughout the zone in the learned potential PET-OMat, on a structure that the potential relaxed and DFT didn't.", "A separate calculation of its harmonic spectrum, by frozen waves, found no imaginary mode at its own wavevectors.", "The remaining notes are on the crystal's structure and ground state.", "The crystal lies 15 meV per atom above another structure of this formula, one from our own calculations in space group Pm-3n."]}, "run_times": {"this_property": ["The learned potential PET-OMat, relaxation, and quasi-harmonic phonons in supercells (4-atom unit cell): 26 s on 4 vCPUs (Intel Xeon).", "r²SCAN single point, 6 runs (4 atoms, 15×15×15 k-mesh, spin-polarised): 21 to 27 s each on 4 vCPUs (Intel Xeon), summing to 2.4 min.", "r²SCAN single point, 22 runs (16 atoms, spin-polarised): from 40 s (144 k-points) to 2.0 min (180 k-points) on 16 vCPUs (Intel Xeon), summing to 24 min.", "Together these used 6.6 vCPU-hours."]}}